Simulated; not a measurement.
{"formula": "GaV4S8", "space_group": "F-43m", "property": "the elastic constants, and the bulk, shear and Young's moduli", "method": {"name": "small strains, starting from the crystal as relaxed in vdW-DF-cx", "program": "VASP 6.6.1", "run_in": "vdW-DF-cx", "as_run": ["VASP strained the relaxed crystal, in vdW-DF-cx."], "in_general": "The cell is strained slightly along each independent direction, its atoms are relaxed, and the elastic constants are read from the stresses, in the ground state's own method and magnetic order. The moduli are Hill's means for a dense polycrystal at 0 K. They say how a perfect crystal gives at first, and nothing of when it yields or breaks. Our DFT code, VASP or ABINIT gives the forces and stresses, and our own scripts fit the constants to them. Outside our DFT code they also relax the atoms, and they correct VASP's stress for its cutoff.", "caveats": ["The ground state's runs didn't search the filling of the open d or f shell, so a state of lower energy, perhaps with a gap, may have been missed."]}, "notes": ["VASP strained the relaxed crystal, in vdW-DF-cx."], "caution": "Some of these results are doubtful; see the notes after them.", "structure": {"cell": {"a": 9.543}, "sites": [["Ga", "4a", 0, 0, 0], ["V", "16e", 0.3961, 0.3961, 0.3961], ["S", "16e", 0.1374, 0.1374, 0.1374], ["S", "16e", 0.6307, 0.6307, 0.6307]], "relaxed_in": "vdW-DF-cx", "starting_structure": "a measured one from the Crystallography Open Database"}, "values": {"bulk_modulus_in_GPa": null, "shear_modulus_in_GPa": null, "Young's_modulus_in_GPa": null}, "notes_on_the_results": {"notes": ["Stiffness: no reliable result. A strained cell lies 2.0 meV per atom lower than it would if its stress were linear in the strain, so the stresses give no reliable elastic constants. That can happen where a strain lets an open shell's orbitals or spins settle into another state, or where the crystal is near an instability.", "A linear fit to the stresses all the same gives, in GPa, C₁₁ = 143, C₁₂ = 59.6, C₄₄ = 40.2 (atoms relaxed under strains of about 2%). Hill's mean of those gives a bulk modulus of 87.3 GPa and a shear modulus of 40.7 GPa. These numbers may be far off, and don't count as results."]}, "run_times": {"this_calculation": ["The learned potential PET-OMat, finite-difference Hessian to precondition DFT's relaxation, 3 runs (13 atoms): 14 to 15 s each on 4 vCPUs (AMD EPYC), summing to 43 s.", "VASP, vdW-DF-cx relaxation in a fixed cell for the elastic constants, 3 runs (13 atoms, 9×9×9 k-mesh, spin-polarised): from 9.4 min (3 steps) to 58 min (6 steps) on 16 vCPUs (AMD EPYC), summing to 1.9 h.", "Together these used 30 vCPU-hours."]}}